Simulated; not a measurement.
{"material": "amorphous SiO₂/largely crystalline HfO₂ with an oxide layer of Sn", "family": "dipole layers between amorphous silica and largely crystalline hafnia", "design": {"dopant": "Sn", "codopant": null, "share": 50}, "added_cations_1e14_per_cm2": {"Sn": 7.26}, "method": "Learned potentials made this structure. NEP89 quenched the two films, and PET-MAD relaxed them, and then, with every mass set to 25 u, melted the middle of the stack at 5000 K, held it at 3200 K for 4.5 ps, cooled it to 1400 K in 9 ps and then to 100 K, and relaxed it. r²SCAN at 500 eV (PAW, Γ point, dipole correction) then relaxed it for up to 12 steps, towards 0.12 eV/Å. Atoms tagged 0 stayed where the potentials put them, and those tagged 2 moved as one body. The undoped stacks' and crystalline oxides' values were calculated beforehand in the DFT code, with the same PAW files. A threshold shift is the vacuum step of a blank, which is the same stack with a layer of HfO₂, less this stack's.", "check_against_measurements": "This method missed its check: for six elements, differences between mean shifts were 0.32 V off, where 0.25 was allowed and predicting no change gives 0.44. That supports a large change's direction, and not its size. The other quantities are unchecked. No measured shift was compared for Sn.", "limits": "There is no silicon channel, gate metal or fixed charge, and the layer was put at the interface by hand. The potentials have no explicit long-range electrostatics. PET-MAD's energies favour large dipoles more than r²SCAN's do, so it probably exaggerates differences between layers. The slab's free faces can set its gap. The melt's height is fixed by an assumed volume for each oxide, which the added thickness mostly repeats.", "note": "This is one small glass. Its step scatters from glass to glass by 0.6 to 1.2 V, depending on the layer, so only the mean of many is a prediction. A state's shares are as the DFT code divides it among the atoms, and another division would give other shares.", "zero_of_the_shifts": "The blank only adds HfO₂ to HfO₂, which should shift nothing, yet its vacuum step lies 0.26 ± 0.05 V from that of the stack with no layer, for an unknown cause. So the zero of these shifts is unsure by about that much, and those from the blank were mostly more negative than the measured ones. This layer's mean shift is negative from the blank and positive from the stack with no layer, so the calculation doesn't show which way it moves a threshold.", "threshold_shift_of_all_cells_V": {"mean": -0.005, "standard_error": 0.066, "cells": 121, "mean_from_the_stack_with_no_layer": 0.246}, "r2SCAN": {"vacuum_step_hafnia_less_silica_eV": -1.809, "slab_gap_eV": 2.757, "highest_filled_state_shares": {"Si": 0.04, "O": 0.96, "Hf": 0.0, "Sn": 0.0}, "lowest_empty_state_shares": {"Si": 0.02, "O": 0.54, "Hf": 0.06, "Sn": 0.38}, "threshold_shift_V": -0.103, "largest_force_left_eV_per_angstrom": 2.855, "dopants": {"Sn": {"effective_coordination_number": 4.88, "oxygen_bond_angstrom": 2.029, "share_of_its_oxygens_on_Si": 0.34, "share_of_its_oxygens_on_Hf": 0.48}}, "Si_O_Si_bridges": 42, "oxygens_on_one_Si": 12, "O_O_bonds": 0}, "structure_from_the_learned_potentials": {"cell_angstrom": [10.5, 10.5, 29.0], "elements": "Si Si O O O O Si Si O Si Si Si O O Si O O O O O Si Si Si O Si Si O O Si Si O Si O O O O O Si Si O O O O O O O O O O O Si O Si O O O Si O O O Si O O O O O O O O Si Si O O O O O O O O Hf Hf O Hf Hf O O Hf O O Hf Hf O O O Hf O O O O O O O Hf O O Hf Hf Hf Hf O O Hf Hf O O O Hf Hf O O O O O O Hf O O Hf Hf O O O O Hf O O Hf O O O Hf O Hf O O Sn O O O O O Sn O O O Sn O Sn Sn O O O O O Sn Sn O Sn", "tags": "010100010111011111010101011000001110111100011011101101011010000110011010122222112222222112211212121211111112222112212221112122121212211111221111111111111111111111111111", "positions_angstrom": [[0.085, 1.847, 6.154], [0.752, 7.645, 8.765], [5.733, 1.923, 8.816], [0.3, 6.046, 8.45], [9.48, 2.924, 5.523], [9.494, 8.159, 6.094], [8.336, 3.964, 6.149], [1.112, 7.0, 14.982], [6.788, 7.422, 5.864], [2.758, 3.666, 10.821], [6.898, 1.77, 9.915], [1.935, 2.441, 13.47], [6.843, 3.628, 5.575], [2.852, 7.465, 11.434], [4.365, 8.006, 11.182], [1.484, 6.498, 13.464], [5.58, 7.093, 11.714], [7.837, 2.877, 13.499], [8.656, 5.58, 6.045], [7.923, 6.862, 13.259], [0.212, 9.227, 6.445], [0.478, 4.968, 9.689], [4.4, 2.756, 8.421], [5.276, 2.604, 12.817], [8.275, 7.118, 6.526], [8.52, 7.647, 9.738], [1.032, 5.724, 15.983], [4.267, 8.167, 5.082], [3.259, 9.254, 5.833], [3.869, 7.798, 8.201], [1.657, 8.867, 5.721], [5.261, 3.991, 5.836], [4.859, 8.112, 14.133], [7.911, 6.456, 10.66], [2.292, 8.03, 15.425], [4.216, 2.88, 5.211], [10.176, 7.76, 15.028], [5.374, 9.412, 13.308], [6.998, 6.373, 12.03], [0.701, 5.777, 11.094], [1.594, 2.156, 5.605], [10.28, 0.24, 5.958], [2.362, 7.375, 8.629], [4.644, 8.086, 9.574], [1.82, 4.087, 9.552], [8.092, 7.309, 8.146], [8.38, 1.576, 9.231], [2.118, 2.582, 11.848], [8.909, 0.363, 12.239], [3.715, 9.208, 7.403], [6.671, 3.318, 12.428], [7.974, 9.03, 10.346], [5.203, 6.975, 5.762], [7.041, 3.052, 10.872], [8.313, 3.641, 7.73], [6.906, 9.271, 12.776], [7.685, 10.052, 11.584], [0.012, 2.103, 7.755], [10.138, 7.864, 9.932], [4.516, 6.73, 7.201], [3.172, 1.799, 5.882], [5.078, 5.465, 5.136], [3.427, 1.845, 7.493], [5.725, 4.138, 15.14], [9.827, 3.832, 9.72], [3.462, 0.288, 5.325], [4.916, 3.97, 7.448], [4.445, 9.44, 11.959], [6.595, 0.521, 10.868], [9.313, 2.744, 8.624], [2.02, 6.184, 11.992], [0.502, 9.185, 8.063], [2.731, 0.644, 18.282], [4.29, 4.183, 22.105], [1.814, 2.428, 23.862], [4.623, 5.933, 23.916], [9.872, 2.426, 23.917], [1.814, 5.93, 23.863], [2.688, 4.255, 18.287], [4.166, 7.762, 15.917], [3.18, 9.43, 22.39], [7.063, 9.432, 23.861], [5.768, 7.679, 23.491], [0.516, 4.175, 23.492], [4.29, 0.681, 22.106], [1.762, 7.681, 21.904], [0.515, 7.676, 23.491], [2.893, 9.47, 20.289], [5.598, 2.448, 20.152], [0.518, 0.676, 23.492], [8.431, 9.429, 22.389], [7.902, 3.603, 18.029], [8.173, 5.781, 20.057], [9.542, 0.677, 22.104], [4.145, 2.443, 18.634], [7.013, 7.676, 21.904], [10.426, 4.438, 18.205], [1.814, 9.428, 23.862], [8.095, 7.721, 18.32], [7.064, 5.932, 23.864], [9.02, 2.604, 15.868], [4.608, 9.608, 16.636], [6.81, 4.041, 19.755], [10.429, 0.592, 18.125], [5.23, 0.759, 18.473], [1.506, 7.743, 19.744], [1.348, 4.295, 19.816], [3.179, 5.932, 22.39], [5.765, 0.679, 23.492], [4.622, 9.429, 23.916], [7.06, 2.428, 23.861], [4.206, 9.448, 18.668], [9.356, 9.406, 18.627], [9.873, 5.927, 23.914], [1.763, 4.179, 21.906], [5.69, 9.365, 20.057], [8.429, 2.426, 22.39], [8.43, 5.927, 22.389], [4.62, 2.433, 23.918], [8.212, 9.504, 20.291], [2.879, 2.435, 20.246], [2.298, 3.823, 14.242], [9.54, 4.175, 22.106], [8.118, 2.33, 20.248], [3.18, 2.432, 22.389], [7.012, 0.678, 21.905], [7.708, 0.075, 17.98], [5.765, 4.18, 23.493], [9.818, 2.544, 17.784], [7.01, 4.181, 21.906], [5.274, 4.137, 18.307], [1.763, 0.682, 21.905], [9.541, 7.678, 22.102], [6.708, 7.594, 19.771], [1.067, 2.647, 16.711], [2.898, 5.941, 20.248], [6.796, 0.716, 19.796], [2.887, 7.776, 18.288], [4.291, 7.681, 22.103], [9.872, 9.427, 23.916], [1.396, 0.737, 19.792], [0.368, 6.059, 20.015], [4.164, 5.891, 18.605], [0.069, 7.778, 18.158], [6.554, 4.907, 12.442], [7.371, 3.733, 16.069], [3.077, 4.963, 11.739], [5.482, 0.181, 14.337], [0.496, 1.799, 13.837], [5.304, 7.592, 18.209], [8.514, 10.409, 15.18], [4.869, 2.255, 14.726], [6.333, 1.813, 16.103], [0.378, 2.498, 19.738], [6.836, 8.323, 15.916], [8.286, 7.294, 15.108], [3.84, 5.816, 16.501], [9.069, 1.38, 13.997], [2.352, 4.257, 16.206], [3.037, 1.393, 14.132], [0.37, 9.466, 20.046], [3.984, 3.132, 9.932], [5.662, 5.873, 20.057], [8.331, 5.686, 16.377], [2.053, 0.854, 16.165], [9.378, 6.109, 18.35], [3.643, 2.504, 16.45], [6.719, 10.339, 16.119]]}, "structure_after_r2SCAN": {"cell_angstrom": [10.5, 10.5, 29.0], "elements": "Si Si O O O O Si Si O Si Si Si O O Si O O O O O Si Si Si O Si Si O O Si Si O Si O O O O O Si Si O O O O O O O O O O O Si O Si O O O Si O O O Si O O O O O O O O Si Si O O O O O O O O Hf Hf O Hf Hf O O Hf O O Hf Hf O O O Hf O O O O O O O Hf O O Hf Hf Hf Hf O O Hf Hf O O O Hf Hf O O O O O O Hf O O Hf Hf O O O O Hf O O Hf O O O Hf O Hf O O Sn O O O O O Sn O O O Sn O Sn Sn O O O O O Sn Sn O Sn", "tags": "010100010111011111010101011000001110111100011011101101011010000110011010122222112222222112211212121211111112222112212221112122121212211111221111111111111111111111111111", "positions_angstrom": [[0.085, 1.847, 6.154], [0.748, 7.62, 8.709], [5.733, 1.923, 8.816], [0.344, 6.007, 8.326], [9.48, 2.924, 5.523], [9.494, 8.159, 6.094], [8.336, 3.964, 6.149], [0.87, 6.682, 14.764], [6.788, 7.422, 5.864], [2.766, 3.548, 10.772], [6.917, 1.694, 9.859], [2.023, 2.13, 13.335], [6.843, 3.628, 5.575], [2.865, 7.412, 11.478], [4.339, 8.044, 11.194], [1.284, 6.224, 13.279], [5.581, 7.157, 11.683], [7.885, 3.019, 13.483], [8.656, 5.58, 6.045], [7.816, 6.751, 13.188], [0.212, 9.227, 6.445], [0.504, 4.916, 9.549], [4.4, 2.756, 8.421], [5.353, 2.42, 12.786], [8.275, 7.118, 6.526], [8.51, 7.574, 9.731], [0.746, 5.322, 15.644], [4.267, 8.167, 5.082], [3.259, 9.254, 5.833], [3.869, 7.798, 8.201], [1.657, 8.867, 5.721], [5.261, 3.991, 5.836], [4.907, 8.009, 14.208], [7.889, 6.339, 10.601], [2.04, 7.674, 15.212], [4.216, 2.88, 5.211], [10.032, 7.578, 14.881], [5.339, 9.381, 13.426], [6.923, 6.3, 11.921], [0.73, 5.787, 10.892], [1.594, 2.156, 5.605], [10.28, 0.24, 5.958], [2.362, 7.375, 8.629], [4.6, 8.151, 9.595], [1.798, 3.935, 9.519], [8.092, 7.309, 8.146], [8.397, 1.529, 9.185], [2.377, 2.328, 11.768], [8.862, 0.455, 12.098], [3.715, 9.208, 7.403], [6.671, 3.29, 12.354], [7.957, 8.898, 10.468], [5.203, 6.975, 5.762], [7.124, 2.941, 10.863], [8.313, 3.641, 7.73], [6.894, 9.382, 12.896], [7.632, 10.031, 11.578], [0.012, 2.103, 7.755], [10.123, 7.797, 9.874], [4.516, 6.73, 7.201], [3.172, 1.799, 5.882], [5.078, 5.465, 5.136], [3.427, 1.845, 7.493], [5.802, 4.223, 15.116], [9.815, 3.834, 9.711], [3.462, 0.288, 5.325], [4.916, 3.97, 7.448], [4.405, 9.428, 12.08], [6.542, 0.422, 10.769], [9.313, 2.744, 8.624], [1.99, 6.103, 11.856], [0.502, 9.185, 8.063], [2.628, 0.415, 18.138], [4.252, 3.871, 21.879], [1.775, 2.116, 23.637], [4.584, 5.621, 23.691], [9.834, 2.114, 23.692], [1.775, 5.618, 23.638], [2.697, 3.876, 18.048], [3.846, 7.501, 15.805], [3.141, 9.118, 22.164], [7.024, 9.12, 23.636], [5.729, 7.367, 23.266], [0.478, 3.863, 23.267], [4.252, 0.369, 21.88], [1.724, 7.369, 21.678], [0.477, 7.365, 23.266], [2.833, 9.175, 20.056], [5.596, 2.114, 19.908], [0.48, 0.364, 23.267], [8.392, 9.117, 22.164], [7.995, 3.547, 17.843], [8.136, 5.487, 19.866], [9.504, 0.366, 21.879], [4.172, 2.165, 18.471], [6.974, 7.364, 21.679], [10.53, 4.115, 17.906], [1.775, 9.116, 23.637], [8.065, 7.433, 18.119], [7.026, 5.62, 23.638], [9.196, 2.569, 15.715], [3.53, 9.449, 16.347], [6.806, 3.781, 19.533], [10.449, 0.275, 17.959], [5.244, 0.409, 18.099], [1.432, 7.389, 19.565], [1.36, 3.961, 19.613], [3.141, 5.62, 22.164], [5.727, 0.367, 23.266], [4.583, 9.117, 23.691], [7.022, 2.116, 23.636], [4.056, 9.186, 18.45], [9.368, 9.094, 18.437], [9.835, 5.615, 23.689], [1.724, 3.868, 21.681], [5.602, 9.08, 19.783], [8.391, 2.114, 22.165], [8.392, 5.615, 22.164], [4.581, 2.121, 23.692], [8.126, 9.189, 20.042], [2.848, 2.154, 20.04], [2.779, 3.323, 14.25], [9.502, 3.863, 21.88], [8.099, 2.03, 19.941], [3.141, 2.12, 22.164], [6.974, 0.367, 21.68], [7.871, 0.017, 17.783], [5.726, 3.869, 23.268], [9.764, 2.219, 17.668], [6.972, 3.869, 21.681], [5.266, 3.859, 18.12], [1.724, 0.37, 21.679], [9.502, 7.366, 21.877], [6.661, 7.379, 19.524], [1.191, 2.134, 16.455], [2.86, 5.593, 19.999], [6.768, 0.409, 19.559], [2.796, 7.428, 18.102], [4.253, 7.369, 21.878], [9.834, 9.115, 23.691], [1.3, 0.433, 19.638], [0.31, 5.692, 19.815], [4.102, 5.613, 18.351], [0.035, 7.426, 17.963], [6.334, 4.858, 12.292], [7.556, 3.714, 15.803], [2.997, 4.837, 11.719], [5.363, 0.146, 14.528], [0.455, 2.175, 13.485], [5.169, 7.405, 17.776], [8.87, 10.49, 14.947], [4.952, 2.423, 14.716], [6.569, 1.905, 15.937], [0.325, 2.212, 19.555], [6.946, 8.54, 15.864], [8.146, 7.23, 15.013], [3.578, 5.508, 16.289], [9.204, 1.526, 13.764], [2.12, 3.976, 16.058], [2.656, 0.802, 14.069], [0.305, 9.121, 19.873], [4.046, 3.166, 9.921], [5.62, 5.679, 19.738], [8.327, 5.59, 16.19], [2.536, 0.538, 16.066], [9.342, 5.755, 18.175], [3.846, 2.072, 16.348], [7.149, 10.51, 15.858]]}, "run_times": ["melt and quench of 2 cells with the learned potential PET-MAD, 64 runs (168 atoms): 2,210 to 6,397 s each on 4 vCPUs (AMD EPYC, Intel Xeon).", "r²SCAN relaxation, 126 runs (168 atoms): 108 to 1,826 s each on 16 vCPUs (AMD EPYC, Intel Xeon).", "HSE06 single point, 4 runs (168 atoms): 455 to 894 s each on 16 vCPUs (AMD EPYC, Intel Xeon)."]}